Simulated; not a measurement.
{"material": "amorphous SiO₂/largely crystalline HfO₂ with an oxide layer of Ag, at 10.9×10¹⁴ cations/cm²", "family": "thinner and thicker dipole layers between amorphous silica and largely crystalline hafnia", "design": {"dopant": "Ag", "codopant": null, "share": 50, "cations": 12}, "added_cations_1e14_per_cm2": {"Ag": 10.88}, "method": "Learned potentials made this structure. NEP89 quenched the two films, and PET-MAD relaxed them, and then, with every mass set to 25 u, melted the middle of the stack at 5000 K, held it at 3200 K for 4.5 ps, cooled it to 1400 K in 9 ps and then to 100 K, and relaxed it. r²SCAN at 500 eV (PAW, Γ point, dipole correction) then relaxed it for up to 12 steps, towards 0.12 eV/Å. Atoms tagged 0 stayed where the potentials put them, and those tagged 2 moved as one body. The undoped stacks' and crystalline oxides' values were calculated beforehand in the DFT code, with the same PAW files. A threshold shift is the vacuum step of a blank, which is the same stack with a layer of HfO₂, less this stack's. The blank's layer has as many cations as this one. What HSE06 adds to the blank is taken from a blank with eight. No cell was tested for whether bonds still join the silica to the hafnia.", "check_against_measurements": "At this dose the method failed its check. With La, Al and Y, mean shifts from the blank were 0.37 V off, where predicting no shift gives 0.29, though the three came out in the measured order. From the stack with no layer, which wasn't the check's zero, they were 0.20 V off. The measured values were interpolated or scaled from other doses, and the other elements and quantities are unchecked at this one. No measured shift was compared for Ag.", "limits": "There is no silicon channel, gate metal or fixed charge, and the layer was put at the interface by hand. The potentials have no explicit long-range electrostatics. PET-MAD's energies favour large dipoles more than r²SCAN's do, so it probably exaggerates differences between layers. The slab's free faces can set its gap. The melt's height is fixed by an assumed volume for each oxide, which the added thickness mostly repeats.", "note": "This is one small glass. Its step scatters from glass to glass by 0.6 to 1.2 V, depending on the layer, so only the mean of many is a prediction. A state's shares are as the DFT code divides it among the atoms, and another division would give other shares.", "zero_of_the_shifts": "The blank only adds HfO₂ to HfO₂, which should shift nothing, yet its vacuum step lies 0.41 ± 0.05 V from that of the stack with no layer, for an unknown cause. So the zero of these shifts is unsure by about that much, and those from the blank were mostly more negative than the measured ones.", "threshold_shift_of_all_cells_V": {"mean": -1.134, "standard_error": 0.082, "cells": 111, "mean_from_the_stack_with_no_layer": -0.73}, "r2SCAN": {"vacuum_step_hafnia_less_silica_eV": -1.925, "slab_gap_eV": 1.407, "highest_filled_state_shares": {"O": 0.46, "Si": 0.01, "Hf": 0.01, "Ag": 0.53}, "lowest_empty_state_shares": {"O": 0.39, "Si": 0.01, "Hf": 0.06, "Ag": 0.54}, "threshold_shift_V": 0.779, "largest_force_left_eV_per_angstrom": 0.104, "dopants": {"Ag": {"effective_coordination_number": 2.59, "oxygen_bond_angstrom": 2.23, "share_of_its_oxygens_on_Si": 0.43, "share_of_its_oxygens_on_Hf": 0.62}}, "Si_O_Si_bridges": 43, "oxygens_on_one_Si": 10, "O_O_bonds": 0}, "structure_from_the_learned_potentials": {"cell_angstrom": [10.5, 10.5, 29.0], "elements": "O Si Si O O Si Si O O Si O O Si O O O O O Si O O O O O O O O O Si O O Si O O O Si Si O O O Si O O O Si O O Si O O Si Si Si O Si O O O O Si O O Si Si Si O Si Si O O O O O O Hf O Hf Hf O O O O Hf Hf O Hf O O O O O O Hf Hf O O Hf Hf O O Hf O O Hf Hf O O O O Hf Hf O O Hf O O Hf O O O O O Hf O O Hf O Hf O Hf O O O O Hf O O O Hf O O O O Hf O O O Ag Ag Ag O Ag Ag Ag Ag O O Ag Ag Ag Ag Ag", "tags": "011101000001011010001111010101010000000011110111101000111001010111011001112211222121221112221211221122122221111211211122121212111222221211221121111111111111111111", "positions_angstrom": [[0.079, 10.281, 7.438], [8.399, 3.247, 12.277], [7.518, 5.749, 10.5], [0.764, 3.436, 9.562], [1.404, 2.57, 7.235], [7.13, 3.379, 8.824], [5.028, 10.358, 6.803], [2.867, 2.865, 5.124], [10.083, 4.404, 7.458], [9.795, 4.608, 5.847], [2.537, 8.238, 8.207], [8.622, 2.998, 9.302], [1.362, 2.436, 5.613], [2.062, 1.817, 11.993], [4.702, 1.87, 11.939], [9.0, 10.304, 5.279], [8.62, 6.911, 10.255], [5.268, 10.115, 8.382], [1.043, 3.939, 8.034], [8.203, 4.44, 5.495], [8.538, 9.354, 9.206], [6.145, 6.358, 11.078], [9.828, 2.77, 11.629], [0.323, 8.618, 9.918], [4.459, 1.349, 6.499], [3.519, 0.018, 10.51], [0.972, 0.906, 5.223], [4.716, 8.199, 10.093], [0.024, 10.211, 5.801], [3.222, 5.246, 14.143], [4.045, 9.175, 6.27], [6.058, 1.622, 11.084], [6.815, 3.069, 7.279], [0.403, 8.743, 5.28], [2.076, 5.134, 7.64], [9.358, 0.05, 8.491], [3.682, 5.298, 7.861], [0.218, 3.483, 5.086], [10.279, 6.094, 5.397], [7.656, 1.917, 5.16], [4.637, 6.641, 10.542], [2.372, 7.831, 13.707], [8.057, 4.683, 11.607], [4.759, 7.526, 14.108], [0.621, 7.326, 6.02], [4.161, 5.559, 9.413], [7.343, 2.06, 11.949], [4.861, 9.792, 9.914], [9.114, 8.994, 11.865], [2.228, 7.192, 5.809], [3.37, 0.878, 11.921], [4.264, 2.882, 5.97], [7.805, 0.562, 6.024], [8.265, 0.832, 7.57], [9.974, 2.548, 10.02], [6.079, 2.519, 9.724], [7.09, 4.974, 9.133], [6.435, 10.212, 6.02], [4.238, 3.925, 7.228], [3.502, 6.68, 13.447], [4.31, 6.599, 7.108], [1.404, 6.324, 9.796], [3.308, 7.849, 6.818], [7.452, 3.662, 15.084], [1.169, 7.593, 8.921], [10.063, 0.973, 9.657], [7.058, 3.302, 5.708], [9.245, 8.421, 10.355], [10.058, 3.676, 20.086], [5.545, 3.432, 5.091], [0.199, 7.421, 7.604], [6.085, 0.008, 10.776], [9.709, 7.39, 20.296], [5.12, 1.719, 17.947], [4.321, 3.805, 22.388], [0.439, 3.808, 23.863], [5.895, 8.929, 19.748], [3.402, 7.51, 18.176], [5.736, 5.56, 21.905], [3.206, 5.555, 22.1], [2.881, 0.304, 23.911], [7.032, 7.284, 20.291], [6.984, 2.054, 23.489], [8.926, 3.934, 18.251], [8.458, 5.556, 22.1], [6.985, 9.054, 23.489], [6.809, 5.12, 14.847], [1.663, 10.487, 19.195], [8.317, 3.543, 16.431], [8.13, 7.304, 23.912], [5.69, 3.808, 23.86], [5.734, 2.058, 21.903], [3.402, 0.588, 18.325], [1.736, 9.053, 23.49], [7.662, 2.445, 19.048], [6.214, 2.581, 15.091], [1.735, 5.554, 23.491], [4.322, 7.306, 22.39], [7.401, 5.21, 18.818], [10.01, 1.965, 18.094], [1.735, 2.054, 23.488], [0.439, 0.308, 23.862], [4.363, 9.23, 18.373], [9.572, 3.805, 22.388], [9.571, 7.307, 22.389], [0.439, 7.31, 23.865], [0.484, 2.059, 21.905], [3.336, 10.394, 13.2], [9.828, 0.372, 20.257], [8.433, 7.142, 18.745], [5.738, 5.681, 19.807], [3.208, 9.054, 22.1], [2.944, 8.051, 16.356], [5.726, 0.963, 16.057], [8.131, 0.304, 23.911], [2.378, 2.36, 18.791], [8.553, 0.564, 18.482], [4.993, 3.791, 20.208], [2.88, 7.302, 23.913], [3.207, 2.057, 22.099], [4.47, 0.451, 20.212], [8.457, 9.056, 22.1], [3.693, 9.226, 14.758], [2.881, 3.804, 23.914], [6.792, 8.14, 18.013], [9.571, 0.306, 22.387], [7.5, 0.392, 16.783], [5.903, 1.966, 19.815], [9.753, 7.956, 14.812], [4.32, 0.306, 22.388], [5.689, 0.309, 23.861], [0.486, 5.56, 21.906], [8.457, 2.056, 22.099], [5.688, 7.308, 23.864], [0.387, 9.004, 19.776], [0.486, 9.058, 21.904], [4.501, 5.794, 18.071], [9.418, 9.1, 18.351], [6.986, 5.554, 23.49], [5.736, 9.058, 21.906], [4.451, 7.32, 20.187], [3.673, 0.335, 16.278], [8.131, 3.804, 23.913], [0.66, 1.958, 19.741], [5.636, 9.924, 14.784], [7.033, 0.096, 19.746], [8.516, 3.351, 13.863], [0.428, 8.103, 12.844], [8.316, 6.536, 14.739], [1.004, 5.493, 19.642], [1.67, 7.615, 19.066], [7.24, 8.963, 13.265], [1.472, 5.062, 11.455], [3.179, 4.181, 18.294], [8.589, 9.376, 15.714], [3.682, 6.443, 11.834], [9.691, 5.797, 17.861], [4.749, 5.177, 15.86], [0.42, 0.205, 11.945], [6.17, 7.711, 15.96], [2.662, 3.47, 13.197], [0.78, 7.38, 16.248]]}, "structure_after_r2SCAN": {"cell_angstrom": [10.5, 10.5, 29.0], "elements": "O Si Si O O Si Si O O Si O O Si O O O O O Si O O O O O O O O O Si O O Si O O O Si Si O O O Si O O O Si O O Si O O Si Si Si O Si O O O O Si O O Si Si Si O Si Si O O O O O O Hf O Hf Hf O O O O Hf Hf O Hf O O O O O O Hf Hf O O Hf Hf O O Hf O O Hf Hf O O O O Hf Hf O O Hf O O Hf O O O O O Hf O O Hf O Hf O Hf O O O O Hf O O O Hf O O O O Hf O O O Ag Ag Ag O Ag Ag Ag Ag O O Ag Ag Ag Ag Ag", "tags": "011101000001011010001111010101010000000011110111101000111001010111011001112211222121221112221211221122122221111211211122121212111222221211221121111111111111111111", "positions_angstrom": [[0.079, 10.281, 7.438], [8.449, 3.227, 12.237], [7.567, 5.744, 10.501], [0.781, 3.439, 9.559], [1.404, 2.57, 7.235], [7.166, 3.393, 8.812], [5.028, 10.358, 6.803], [2.867, 2.865, 5.124], [10.083, 4.404, 7.458], [9.795, 4.608, 5.847], [2.537, 8.238, 8.207], [8.643, 2.958, 9.28], [1.362, 2.436, 5.613], [2.04, 1.628, 12.084], [4.659, 1.903, 11.869], [9.0, 10.304, 5.279], [8.649, 6.934, 10.314], [5.268, 10.115, 8.382], [1.043, 3.939, 8.034], [8.203, 4.44, 5.495], [8.561, 9.345, 9.214], [6.176, 6.29, 11.079], [9.852, 2.711, 11.586], [0.355, 8.586, 9.929], [4.459, 1.349, 6.499], [3.544, -0.068, 10.55], [0.972, 0.906, 5.223], [4.822, 8.176, 10.074], [0.024, 10.211, 5.801], [3.167, 5.2, 14.06], [4.045, 9.175, 6.27], [6.047, 1.664, 11.065], [6.815, 3.069, 7.279], [0.403, 8.743, 5.28], [2.076, 5.134, 7.64], [9.358, 0.05, 8.491], [3.682, 5.298, 7.861], [0.218, 3.483, 5.086], [10.279, 6.094, 5.397], [7.656, 1.917, 5.16], [4.688, 6.618, 10.52], [2.573, 7.848, 13.702], [8.136, 4.68, 11.595], [4.937, 7.306, 14.063], [0.621, 7.326, 6.02], [4.199, 5.547, 9.393], [7.311, 2.11, 11.97], [4.901, 9.779, 9.918], [9.2, 9.05, 11.862], [2.228, 7.192, 5.809], [3.418, 0.802, 11.953], [4.264, 2.882, 5.97], [7.805, 0.562, 6.024], [8.265, 0.832, 7.57], [10.009, 2.521, 9.983], [6.094, 2.578, 9.721], [7.187, 4.991, 9.111], [6.435, 10.212, 6.02], [4.238, 3.925, 7.228], [3.595, 6.62, 13.395], [4.31, 6.599, 7.108], [1.444, 6.297, 9.787], [3.308, 7.849, 6.818], [7.747, 3.53, 15.106], [1.18, 7.579, 8.915], [10.097, 0.948, 9.643], [7.058, 3.302, 5.708], [9.283, 8.437, 10.365], [10.631, 3.449, 19.956], [5.545, 3.432, 5.091], [0.199, 7.421, 7.604], [6.109, 0.053, 10.752], [10.292, 7.155, 20.144], [5.666, 1.489, 17.847], [4.937, 3.576, 22.247], [1.055, 3.579, 23.722], [6.475, 8.698, 19.602], [3.952, 7.282, 18.064], [6.352, 5.331, 21.764], [3.822, 5.326, 21.959], [3.497, 0.075, 23.77], [7.628, 7.07, 20.148], [7.6, 1.825, 23.348], [9.494, 3.691, 18.117], [9.074, 5.327, 21.96], [7.601, 8.825, 23.348], [7.085, 4.996, 15.021], [2.219, 10.287, 19.114], [8.722, 3.315, 16.361], [8.746, 7.075, 23.771], [6.306, 3.579, 23.72], [6.35, 1.829, 21.762], [3.949, 0.355, 18.256], [2.352, 8.824, 23.349], [8.253, 2.209, 18.94], [6.546, 2.415, 15.073], [2.351, 5.325, 23.35], [4.938, 7.076, 22.249], [8.016, 4.983, 18.727], [10.58, 1.739, 17.94], [2.351, 1.825, 23.348], [1.055, 0.079, 23.721], [4.934, 8.997, 18.234], [10.188, 3.576, 22.248], [10.187, 7.078, 22.248], [1.055, 7.081, 23.724], [1.1, 1.83, 21.764], [3.616, 10.36, 13.242], [10.388, 0.153, 20.116], [9.008, 6.915, 18.595], [6.323, 5.454, 19.652], [3.824, 8.825, 21.96], [3.312, 7.897, 16.333], [6.196, 0.731, 15.968], [8.747, 0.075, 23.77], [2.957, 2.158, 18.686], [9.116, 0.326, 18.315], [5.586, 3.568, 20.063], [3.496, 7.073, 23.772], [3.823, 1.828, 21.958], [5.067, 0.206, 20.096], [9.073, 8.827, 21.96], [3.997, 9.091, 14.713], [3.497, 3.575, 23.773], [7.354, 7.898, 17.867], [10.187, 0.077, 22.246], [8.008, 0.192, 16.641], [6.496, 1.737, 19.683], [10.255, 7.604, 14.855], [4.936, 0.077, 22.247], [6.305, 0.08, 23.72], [1.102, 5.331, 21.765], [9.073, 1.827, 21.958], [6.304, 7.079, 23.723], [0.946, 8.78, 19.646], [1.102, 8.829, 21.764], [5.085, 5.588, 17.92], [9.993, 8.876, 18.21], [7.602, 5.325, 23.349], [6.352, 8.829, 21.765], [5.053, 7.093, 20.057], [4.133, 0.143, 16.227], [8.747, 3.575, 23.772], [1.221, 1.732, 19.6], [5.994, 9.688, 14.696], [7.612, -0.137, 19.585], [8.717, 3.318, 13.804], [0.604, 8.016, 12.787], [8.708, 6.313, 14.726], [1.636, 5.252, 19.481], [2.291, 7.409, 19.065], [7.511, 9.038, 13.251], [1.125, 5.374, 11.641], [3.809, 3.935, 18.097], [9.089, 9.13, 15.594], [3.708, 6.423, 11.784], [10.29, 5.546, 17.702], [4.864, 4.938, 15.539], [0.336, 0.205, 12.091], [6.536, 7.489, 15.831], [2.524, 3.467, 13.052], [1.322, 6.73, 16.208]]}, "run_times": ["melt and quench of 2 cells with the learned potential PET-MAD, 64 runs (162 atoms): 2,714 to 6,648 s each on 4 vCPUs (AMD EPYC, Intel Xeon).", "r²SCAN relaxation, 126 runs (162 atoms): 126 to 1,139 s each on 16 vCPUs (AMD EPYC, Intel Xeon).", "HSE06 single point, 3 runs (162 atoms): 479 to 527 s each on 16 vCPUs (AMD EPYC)."]}